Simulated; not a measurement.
{"formula": "Hg2(AsO4)F", "space_group": "C2/c", "property": "point defect", "of": {"defect": "interstitial O"}, "method": {"name": "HSE06 supercell at one k-point, with the atoms held where r²SCAN left them after a search in PBEsol, and corrected for its size", "program": "VASP 6.6.1, with our DFT code for the band gap and the permittivities, and pydefect 0.10.1 for the correction"}, "notes": ["Charges from +2 to −2 were calculated, in a supercell of 96 atoms whose images lie 11.8 Å apart. There, at one mean-value k-point, away from Γ, VASP relaxed 23 defect structures with PBEsol, and then, with r²SCAN, the best at each charge that the defect held. A relaxation stops, often at its first step in the second functional, once it is predicted to gain under 4 meV more in the first or 8 meV in the second, and that gain is counted. One that runs out of steps may have up to 50 meV left. The size correction (after Kumagai and Oba) uses a static permittivity of 10.7 to 15.9 by axis.", "Each charge's spin was chosen at a k-point that splits degenerate levels, and in PBEsol unless another came close there, so a higher one may be the true one. Only its likeliest places were calculated, so a lower one may have been missed. Only the nearest neighbours are listed, so longer bonds may be left out.", "The remaining notes are on the crystal's structure and ground state.", "The gap in r²SCAN is typically 20 to 30% too narrow, by our tests."], "caution": "Some of these results are doubtful; see the notes after them.", "structure": {"cell": {"a": 14.915, "b": 6.748, "c": 11.815, "beta": 124.04}, "sites": [["Hg", "8f", 0.0527, 0.2473, 0.4868], ["Hg", "8f", 0.1518, 0.3871, 0.8414], ["As", "8f", 0.1777, 0.1076, 0.3053], ["O", "8f", 0.0852, 0.0593, 0.1381], ["O", "8f", 0.1358, 0.2995, 0.3575], ["O", "8f", 0.1878, 0.0847, 0.904], ["O", "8f", 0.2034, 0.3414, 0.6752], ["F", "8f", 0.0124, 0.4147, 0.8913]], "relaxed_in": "r²SCAN", "starting_structure": "a guess, made by putting other elements into another crystal's structure, and relaxing or resizing it with learned potentials"}, "values": {"host_band_gap_eV": 2.21, "stable_charges": [1, 0, -2], "transition_levels": [{"charges": "+1/0", "above_valence_band_eV": 0.98, "below_conduction_band_eV": 1.23}, {"charges": "0/-2", "above_valence_band_eV": 2.02, "below_conduction_band_eV": 0.18}]}, "ground_state": {"method": "r²SCAN", "program": "our DFT code", "energy_above_hull_meV_per_atom": 0, "magnetic_order": "none"}, "notes_on_the_results": {"notes": ["VASP then ran HSE06 on five of the defect's structures and on the perfect cell, with the atoms held. Those are the states that were stable in r²SCAN or might become so, and the hybrid hasn't tested any other charge. The valence-band top is the perfect cell's highest level, moved by r²SCAN's step from its k-point to the true top, and the gap of 2.2 eV is HSE06's by our DFT code. These values leave out spin–orbit coupling, which narrows the ground state's gap by 0.05 eV.", "As the Fermi level rises through the gap, the defect's charge goes from +1 to 0, then −2. (+1/0) lies 0.98 eV above the valence-band top and 1.23 eV below the conduction-band bottom. (0/−2) lies 2.02 eV above the valence-band top and 0.18 eV below the conduction-band bottom. It takes more than one electron at once (negative U), and there the charge −1 lies 0.32 eV higher.", "Counting from the valence-band top, the study from r²SCAN's energies, in the same gap, has (+2/+1) at 0.16 eV; (+1/0) at 0.96 eV; (0/−1) at 1.73 eV; (−1/−2) at 1.74 eV.", "At a charge of −2, it has 1 As at 1.83 Å and 1 Hg at 2.18 Å. At a charge of 0, it has 1 O at 1.48 Å, and one O atom has moved 0.8 Å away from it. At a charge of +1, with one unpaired electron and 88% of the atoms' spin on two O, it has 1 O at 1.32 Å, and one As atom has moved 1.0 Å away from it.", "That near the conduction-band bottom, and at so high a charge, (0/−2) may not lie in the gap at all, given the error of the correction for the cell's size. Not every starting structure settled in the search for a distortion that traps a hole at a charge of −2, so a lower state at a charge of −1 may have been missed."], "on_the_method": {"known_error": "This sort of defect wasn't checked systematically, but donors' levels deeper than 0.1 eV were 0.3 eV from measured ones on average, and anion vacancies' 0.5 eV."}}, "run_times": {"this_property": ["Our DFT code, r²SCAN single point (32 atoms, 24 k-points): 27 s on 4 vCPUs (Intel Xeon).", "Our DFT code, r²SCAN single point (32 atoms, 72 k-points): 18 s on 16 vCPUs (Intel Xeon).", "Our DFT code, HSE06 single point with band energies (32 atoms, 45 k-points, bands at 1 k-point): 8.7 min on 32 vCPUs (Intel Xeon).", "Our DFT code, r²SCAN single point with band energies (32 atoms, 45 k-points, bands at 4 k-points): 13 s on 16 vCPUs (AMD EPYC).", "Our DFT code, r²SCAN DFPT Γ-point phonons, permittivity and Born charges with their ground state (32 atoms, 60 k-points, further k-points of its own for the field's response): 14 min on 16 vCPUs (Intel Xeon).", "pydefect, finite-size charge corrections, 32 runs: 1 to 4 s each on 4 vCPUs, summing to 79 s.", "Its runs, timed or not, include those on the perfect crystal, and the semilocal search for the defect's structures."]}}